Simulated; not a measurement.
{"formula": "CsK2Na3Cl6", "space_group": "C2/m", "property": "spin–orbit splittings at the band edges", "method": {"name": "r²SCAN with spin–orbit coupling", "program": "dft", "known_error": "In our tests on 11 semiconductors with no atom heavier than tellurium, r²SCAN's split-off energies were typically 5% under the measured ones (in Carrier and Wei, arXiv:cond-mat/0403409), while its gaps are usually too narrow, and its spin splittings have had only one test against measurement (Sakano et al., arXiv:1205.3005)."}, "notes": ["The bands, and so the gap, were made self-consistent with spin–orbit coupling, with no atom moved.", "The crystal has an inversion, which with time reversal keeps every level twofold, so no band's spins are split.", "The remaining notes are on the crystal's structure and ground state.", "The gap of a halide in r²SCAN+rVV10 is typically 25 to 35% too narrow, by our tests."], "values": {"r²SCAN_gap_without_the_coupling_eV": 5.58, "r²SCAN_gap_with_the_coupling_eV": 5.56, "valence_top_at": "Γ", "conduction_bottom_at": "Γ", "valence_spin_splitting_meV": 0, "valence_spin_splitting_coefficient_α_eV_Å": 0, "conduction_spin_splitting_meV": 0, "conduction_spin_splitting_coefficient_α_eV_Å": 0}, "structure": {"cell": {"a": 18.741, "b": 4.195, "c": 8.674, "beta": 105.2}, "sites": [["Cs", "2a", 0, 0, 0], ["K", "4i", 0.3329, 0, 0.6656], ["Na", "2c", 0, 0, 0.5], ["Na", "4i", 0.3328, 0, 0.1735], ["Cl", "4i", 0.1619, 0, 0.5952], ["Cl", "4i", 0.1801, 0, 0.0727], ["Cl", "4i", 0.4923, 0, 0.2875]], "relaxed_in": "r²SCAN+rVV10", "starting_structure": "a calculated one from the Alexandria database"}, "ground_state": {"method": "r²SCAN+rVV10", "program": "dft", "energy_above_hull_meV_per_atom": 51, "magnetic_order": "none"}, "notes_on_the_results": {"notes": ["Without the coupling, neither edge is a threefold level that lies clear of the other bands, so no split-off energy is given."]}, "run_times": {"this_property": ["r²SCAN single point, 2 runs (12 atoms): 11 s (36 k-points) and 20 s (135 k-points) on 4 vCPUs (Intel Xeon).", "r²SCAN single point with band energies (12 atoms, 36 k-points, bands at 64 k-points): 13 s on 16 vCPUs (Intel Xeon).", "r²SCAN single point with band energies, 2 runs (12 atoms, 36 k-points): 12 s (bands at 15 k-points) and 13 s (bands at 21 k-points) on 4 vCPUs (Intel Xeon).", "r²SCAN+SOC single point with band energies (12 atoms, 36 k-points, with a search for the band edges over many further k-points): 15 s on 16 vCPUs (Intel Xeon).", "Together these used 11 vCPU-minutes."]}}